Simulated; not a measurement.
{"what": "the C 1s, Si 2p and O 1s XPS lines at a defect", "defect": "a dangling bond on Si, backed by three O", "passivant": "CH₃", "place": "3.1 Å into the amorphous SiO₂ from interface 1, Si(001) under SiO₂", "stack": "SiO₂ on Si(001)", "series": ["XPS lines: one dangling bond's passivants (at H139, a dangling bond on Si, backed by three O) in a stack of SiO₂ on Si(001), by the passivant", "XPS lines: CH₃ on the dangling bonds in a stack of SiO₂ on Si(001)"], "model": "The clean cell has 258 atoms and is 12.2 × 12.2 Å in the plane. It repeats 18 Å of Si and 12 Å of amorphous SiO₂, with no vacuum. In the plane the Si has r²SCAN's lattice constant (a = 5.444 Å). The film is one small, fully bonded network of about 2.3 g/cm³, which stands in for the glass. The channel's atoms with one, two and three bonds to O number 2, 6 and 2 at interface 1, and 4, 5 and 2 at interface 2. The cell is one of 48 networks that were annealed by switching bonds under a model of springs, with six H atoms on chosen sorts of site. The learned potential PET-MAD relaxed the lowest, and r²SCAN chose among eight for a low energy, a clean gap, a small field in the channel and a usual density. The cell was aged until 47 anneals and pushes with PET-MAD proposed nothing that r²SCAN put 0.01 eV lower. r²SCAN then relaxed its atoms and its period. A real interface has many local structures, and this is only one.", "method": "XPS binding energies by ΔSCF in VASP 6.6.1, with plane waves to 420 eV and PAW potentials, in the screened hybrid HSE06, the meta-GGA r²SCAN and the GGA PBEsol, each self-consistent. A binding energy is the total energy with one core electron taken from one atom, less the ground state's, with the atoms held. The valence electrons relax about the hole. The hole is spherical and has no spin, and the other core electrons are frozen, so there are no multiplets, spin–orbit splittings, satellites or widths. The structures were relaxed beforehand in our DFT code's HSE06. The runs have the one k-point (¼, ¼, ¼). The electron leaves the cell, and the hole's periodic images are removed by this study's own solution of Komsa and Pasquarello's model, with the layers' calculated optical permittivities. That leaves a lone hole at its nearest interface, with the thick layer on each side going on for ever, and with any layer of under 8.5 Å between them as it is. No layer has free carriers. The defect has the lowest form that a search found near its site, from starts that were built by rule or proposed by learned potentials. It's named as it was built, and its bonds show what it became. Only a few of the added and near atoms have a hole. Most near ones were picked for a bond to an added atom or for the largest change of their potential in our DFT code, so they aren't typical. Each charge has the spin that a search for lower electronic states found in our DFT code, and keeps it with the hole. Of the charges that stayed at the defect, those given are up to three that HSE06 has lowest as the Fermi level crosses the gap of Si, with the one at its top, and the neutral one of a bare O vacancy. None under −4 was tried, and those over +4 only for some impurities and added protons. The defect's own images are removed by that model too, with static permittivities, and its cell is lined up with the clean stack at the far atoms. The PAW files are C, H, O and Si_GW. VASP's warning from BRMIX comes once, as a charged cell's run starts from neutral atoms' densities, and is harmless there. Where mixing didn't settle, a run went on by direct minimisation, and any error from FEXCP is that first try's.", "known_errors": "Against measurements, this study's HSE06 values (r²SCAN's at metals) were off on average by 0.32 eV (28.4%) in 55 shifts of atoms at interfaces or defects (with the right sign in 50 of the 51 of 0.3 eV or more), 0.33 eV (12.1%) in 16 shifts between layers (with the right sign in 16 of the 16 of 0.3 eV or more) and 0.42 eV (42% of a typical shift of 1 eV) in 38 lines counted from another element's or from a metal's Fermi level. Our marks are 25% with nine right signs in ten for each of the first two groups, and 0.5 eV for the third. By those, the first misses. Without GeO₂'s values, whose miss led us to change Ge's PAW file, the first group was 0.29 eV (26.6%) off, and the first misses. 49 more measured values have no calculated one. A measured peak's assignment to a bonding is itself often inferred, and some were measured on another shell, as Ga's and Ge's 3d. Of the shifts in the first two groups, Si's 36 were 0.20 eV (10.8%) off; O's 12 were 0.50 eV (32.1%) off. As a test of the frozen core, HSE06's shifts between gas molecules were set against all-electron ΔSCF in PySCF: C 1s was, on average over 6 shifts, 0.09 eV (2%) off, mostly too large; Si 2p was, on average over 5 shifts, 0.26 eV (12%) too large; O 1s was, on average over 15 shifts, 0.02 eV (1%) off. In r²SCAN, a cell of twice the area moved six shifts in three clean stacks by up to 0.04 eV (4% of a shift of 1 eV), and a 4 × 4 mesh of k-points by up to 0.01. A shift between two layers includes this model's interface dipole. Its error can only be judged from the band offsets, which have the functional's own error too. In our DFT code's HSE06 its barrier for holes from Si into amorphous SiO₂, as a mean over its interfaces, is 0.74 eV (17%) under the median of 4 laboratories' measurements. Over this study's defects the size checks average 0.02, 0.03 and 0.07 eV at charges 0, ±1 and ±2 (about 9, 3 and 6% of the initial-state changes), though far-reaching forms have none. At ±3 and ±4, where few have one, the correction for the defect's images averages 0.4 eV (25%). No higher charge has one, so those are the least sure. ", "conventions": "A shift is positive where the binding energy is higher, and counts from a layer's mean line in the clean stack: Si 2p from that of the Si and O 1s from that of the amorphous SiO₂. A mean line is that of the layer's regular inner atoms, with their mean initial state and the mean screening of up to three of them. A shift's initial-state part is that of the core's Kohn–Sham level in the ground state, and its final-state part is the rest, which comes from how the hole is screened. Each binding energy is calculated as a difference from the same line in a gas, and put on an absolute scale by the measured C 1s at 290.91 eV in CH₄ (as given in Huang, J. Chem. Theory Comput., 20, 7990, 2024), Si 2p at 107.3 eV in SiH₄ (as given in Ozaki, arXiv:1607.05544, 2016) and O 1s at 539.9 eV in H₂O (as given in Huang, J. Chem. Theory Comput., 20, 7990, 2024). A shift uses no measured value. The valence edge of Si is its bulk's, at the layer's middle in the clean stack, in each functional's own bands, and a crystal's includes spin–orbit coupling. Its distance from this cell's last filled level is our DFT code's, with r²SCAN's for PBEsol. A measurement from the Fermi level is higher by that level's height over the edge. An IAO charge is an atom's charge in our DFT code's intrinsic atomic orbitals, in HSE06, without the hole. Atoms keep their numbers in the clean stack. A depth counts from the plane that divides two layers, which an interface's own atoms can lie on either side of. Both interfaces are Si(001) under SiO₂. Added atoms follow the last. A change is an atom's binding energy with the defect, less its own in the clean stack. Places in Å count from the defect's centre, with z across the layers.", "mean_lines_of_the_clean_stack": [{"line": "Si 2p", "layer": "Si", "inner_atoms": 90, "of_which_a_hole_counts_in_the_mean": 1, "shift_eV": "the zero", "Si 2p binding energy from the valence edge of Si, eV": {"HSE06": 99.15, "r²SCAN": 99.29, "PBEsol": 99.62}, "standard_deviation_of_their_initial_state_shifts_in_PBEsol_eV": 0.07, "slope_of_the_layer's_initial_state_shifts_along_z_in_PBEsol_eV_per_nm": 0.03, "part of the line that is screening by the other layers, in the continuum model, eV": 0.02}, {"line": "Si 2p", "layer": "amorphous SiO₂", "inner_atoms": 23, "of_which_a_hole_counts_in_the_mean": 3, "shift_eV": {"HSE06": 4.09, "r²SCAN": 4.21, "PBEsol": 3.82}, "Si 2p binding energy from the valence edge of Si, eV": {"HSE06": 103.24, "r²SCAN": 103.5, "PBEsol": 103.43}, "standard_deviation_of_their_initial_state_shifts_in_PBEsol_eV": 0.13, "slope_of_the_layer's_initial_state_shifts_along_z_in_PBEsol_eV_per_nm": 0.11, "part of the line that is screening by the other layers, in the continuum model, eV": -0.22}, {"line": "O 1s", "layer": "amorphous SiO₂", "inner_atoms": 42, "of_which_a_hole_counts_in_the_mean": 3, "shift_eV": "the zero", "O 1s binding energy from the valence edge of Si, eV": {"HSE06": 532.3, "r²SCAN": 532.63, "PBEsol": 532.79}, "standard_deviation_of_their_initial_state_shifts_in_PBEsol_eV": 0.1, "slope_of_the_layer's_initial_state_shifts_along_z_in_PBEsol_eV_per_nm": 0.11, "part of the line that is screening by the other layers, in the continuum model, eV": -0.22}], "the_same_atoms_in_the_clean_stack": [{"atom": "Si138", "place": "3.1 Å into the amorphous SiO₂ from interface 1", "bonds_angstrom": {"H139": 1.46, "O241": 1.616, "O177": 1.62, "O176": 1.642}, "iao_charge": 1.56, "Si 2p shift, eV": {"HSE06": 3.31, "r²SCAN": 3.43, "PBEsol": 3.08}, "parts_of_PBEsol's_shift_eV": {"initial_state": 0.91, "final_state": 2.17}}, {"atom": "O241", "place": "3.8 Å into the amorphous SiO₂ from interface 1", "bonds_angstrom": {"Si167": 1.606, "Si138": 1.616}, "bond_angles_degrees": [159], "iao_charge": -0.92, "O 1s shift, eV": {"HSE06": -0.16, "r²SCAN": -0.15, "PBEsol": -0.15}, "parts_of_PBEsol's_shift_eV": {"initial_state": -0.03, "final_state": -0.12}}], "with_the_defect": [{"charge": "0", "net_spin_moment_mu_B": 0, "Fermi levels at which our DFT code's HSE06 has it lowest of the charges that stayed at the defect, in eV over the valence edge of Si where that layer comes nearest, in a gap of 1.13 eV": [0.0, 1.13], "place": "2.8 Å into the amorphous SiO₂ from interface 1", "new_bonds_angstrom": {"Si138–C259": 1.83, "C259–H260": 1.09, "C259–H261": 1.09, "C259–H262": 1.09}, "atoms_with_a_hole": [{"atom": "C259", "which": "added", "place": "2.7 Å into the amorphous SiO₂ from interface 1", "bonds_angstrom": {"H261": 1.086, "H262": 1.089, "H260": 1.09, "Si138": 1.827}, "iao_charge": -0.88, "C 1s binding energy from the valence edge of Si, eV": {"HSE06": 283.49, "r²SCAN": 283.75, "PBEsol": 283.95}}, {"atom": "Si138", "which": "bonded to the added C", "place": "3.2 Å into the amorphous SiO₂ from interface 1", "bonds_angstrom": {"O241": 1.623, "O177": 1.626, "O176": 1.651, "C259": 1.827}, "iao_charge": 1.69, "Si 2p shift, eV": {"HSE06": 3.02, "r²SCAN": 3.14, "PBEsol": 2.8}, "parts_of_PBEsol's_shift_eV": {"initial_state": 0.72, "final_state": 2.08}, "change_eV": {"HSE06": -0.3, "r²SCAN": -0.29, "PBEsol": -0.28}, "parts_of_PBEsol's_change_eV": {"initial_state": -0.19, "final_state": -0.09}}, {"atom": "O241", "which": "2.7 Å from the defect's centre", "place": "3.8 Å into the amorphous SiO₂ from interface 1", "bonds_angstrom": {"Si167": 1.6, "Si138": 1.623}, "bond_angles_degrees": [163], "iao_charge": -0.92, "O 1s shift, eV": {"HSE06": -0.36, "r²SCAN": -0.35, "PBEsol": -0.35}, "parts_of_PBEsol's_shift_eV": {"initial_state": -0.2, "final_state": -0.15}, "change_eV": {"HSE06": -0.2, "r²SCAN": -0.2, "PBEsol": -0.2}, "parts_of_PBEsol's_change_eV": {"initial_state": -0.18, "final_state": -0.02}}], "near_atoms_angstrom": {"C259": [-0.13, -0.04, -0.04], "H260": [-0.57, -0.48, 0.85], "H262": [-0.12, -0.79, -0.83], "H261": [-0.75, 0.79, -0.36], "Si138": [1.57, 0.51, 0.37], "O241": [2.42, -0.73, 0.98], "O177": [1.52, 1.67, 1.51], "O176": [2.38, 1.14, -0.92], "H141": [0.6, -3.04, 0.38], "O140": [-0.05, -2.96, 1.08], "O256": [-0.58, 2.11, -2.56], "O182": [0.48, -0.03, -3.43], "O247": [-1.07, 3.3, -0.3], "O183": [1.24, -2.43, -2.59], "Si166": [-0.26, 3.43, -1.7], "O207": [1.35, 3.52, -1.5], "Si148": [2.73, 2.62, -1.51], "O213": [-3.43, 2.19, 0.4], "Si167": [3.42, -1.6, 1.88], "Si165": [-1.29, -3.98, 0.95], "Si157": [2.5, 2.45, 2.51], "Si122": [0.99, -1.5, -3.93], "Si151": [-2.49, 3.51, 0.45], "O243": [-2.65, -3.21, 1.35], "O208": [4.03, 2.39, 1.94]}, "PBEsol's initial-state changes of the near atoms' lines, with no hole, eV": {"Si138 2p": -0.19, "O241 1s": -0.18, "O177 1s": -0.18, "O176 1s": -0.12, "O140 1s": 0.01, "O256 1s": 0.02, "O182 1s": 0.01, "O247 1s": 0.03, "O183 1s": 0.02, "Si166 2p": 0.01, "O207 1s": -0.03, "Si148 2p": -0.04, "O213 1s": 0.02, "Si167 2p": -0.08, "Si165 2p": 0.02, "Si157 2p": -0.09, "Si122 2p": 0.02, "Si151 2p": 0.01, "O243 1s": 0.03, "O208 1s": -0.06}}], "agreement_of_the_functionals_on_the_changes": {"margin": 0.1, "all methods": {"on_each_atom's_sign": {"agree": 2, "disagree": 0}, "on_each_pair's_order": {"agree": 0, "disagree": 0, "too_close_to_tell": 1}}, "r²SCAN against HSE06": {"on_each_atom's_sign": {"agree": 2, "disagree": 0}, "on_each_pair's_order": {"agree": 0, "disagree": 0, "too_close_to_tell": 1}, "mean_difference": 0.005, "mean_absolute_difference_as_percent_of_the_mean_size": 2.0, "mean_absolute_difference_in_changes_between_atoms_as_percent_of_their_mean_size": null}, "PBEsol against HSE06": {"on_each_atom's_sign": {"agree": 2, "disagree": 0}, "on_each_pair's_order": {"agree": 0, "disagree": 0, "too_close_to_tell": 1}, "mean_difference": 0.01, "mean_absolute_difference_as_percent_of_the_mean_size": 4.0, "mean_absolute_difference_in_changes_between_atoms_as_percent_of_their_mean_size": null}}, "median minutes for one hole on 32 CPUs, with each functional starting from the last one's orbitals": {"PBEsol": 4.7, "r²SCAN": 5.8, "HSE06": 20.6}, "run_times": ["single points of the ground state in VASP, in PBEsol, then r²SCAN, then HSE06, 2 runs (258 to 261 atoms): 2,171 to 3,691 s each on 32 vCPUs (Intel Xeon).", "single points with a core hole in VASP, in PBEsol, then r²SCAN, then HSE06, 12 runs (258 to 261 atoms): 1,548 to 2,900 s each on 32 vCPUs (AMD EPYC, Intel Xeon)."]}